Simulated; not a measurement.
{"formula": "CaMgSe2", "space_group": "R-3m", "property": "spin–orbit splittings at the band edges", "method": {"name": "r²SCAN with spin–orbit coupling", "program": "dft", "known_error": "In our tests on 11 semiconductors with no atom heavier than tellurium, r²SCAN's split-off energies were typically 5% under the measured ones (in Carrier and Wei, arXiv:cond-mat/0403409), while its gaps are usually too narrow, and its spin splittings have had only one test against measurement (Sakano et al., arXiv:1205.3005)."}, "notes": ["The bands, and so the gap, were made self-consistent with spin–orbit coupling, with no atom moved.", "The crystal has an inversion, which with time reversal keeps every level twofold, so no band's spins are split.", "Coordinates of k are in the reciprocal axes of the conventional cell.", "The remaining notes are on the crystal's structure and ground state.", "The gap in r²SCAN is typically 20 to 30% too narrow, by our tests."], "structure": {"cell": {"a": 4.034, "c": 19.771}, "sites": [["Ca", "3a", 0, 0, 0], ["Mg", "3b", 0, 0, 0.5], ["Se", "6c", 0, 0, 0.2433]], "relaxed_in": "r²SCAN", "starting_structure": "a calculated one from the Alexandria database"}, "values": {"r²SCAN_gap_without_the_coupling_eV": 2.9, "r²SCAN_gap_with_the_coupling_eV": 2.79, "valence_top_at": "Γ", "conduction_bottom_at": "zone-boundary point k = (0, 0.5, 1)", "valence_split_off_energy_eV": 0.4, "valence_spin_splitting_meV": 0, "valence_spin_splitting_coefficient_α_eV_Å": 0, "conduction_spin_splitting_meV": 0, "conduction_spin_splitting_coefficient_α_eV_Å": 0}, "ground_state": {"method": "r²SCAN", "program": "dft", "energy_above_hull_meV_per_atom": 27, "magnetic_order": "none"}, "notes_on_the_results": {"notes": ["Without the coupling, the valence edge at Γ has three levels within 111 meV. With it, the second pair of levels there lies 81 meV lower than the first, and the third 454 meV lower. That fits one threefold level which the crystal field has split, with a split-off energy of 404 meV, though the levels' orbitals weren't examined.", "Without the coupling, the conduction edge isn't a threefold level that lies clear of the other bands, so it gets no split-off energy."]}, "run_times": {"this_property": ["r²SCAN+SOC single point with band energies (4 atoms, 108 k-points, with a search for the band edges over many further k-points): 5 s on 16 vCPUs (AMD EPYC)."]}}